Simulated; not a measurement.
{"formula": "V3Mo2Cr2", "space_group": "C2/m", "property": "plasma frequency and Fermi velocity", "method": {"name": "r²SCAN", "program": "The DFT code and BoltzTraP2 26.3.1", "known_error": "In our tests on 28 metals, its plasma frequencies missed the measured ones by 13% in the median and were mostly too high, most of all in the magnets Fe and FeSn, at 1.7 and 2.6 times the measured."}, "notes": ["BoltzTraP2 interpolated the bands from 6400 irreducible k-points. The sums over the Fermi surface are at 300 K, without spin–orbit coupling. The plasma frequency is Drude's, unscreened. All electrons are taken to have one mean free path λ, which isn't calculated. Correlations that make electrons heavier are left out.", "These are the figures of the magnetic order that is given, and can change much with that order.", "The remaining notes are on the crystal's structure and ground state.", "r²SCAN puts the magnetic metals Cr, Fe and Co too low in energy beside many of their compounds, so one that has been made can seem unstable, most of all where that element is among its competing phases.", "r²SCAN can give a metal moments that are too large, or that the real one lacks, and can choose the wrong order."], "structure": {"cell": {"a": 9.486, "b": 3.004, "c": 6.746, "beta": 98.13}, "sites": [["V", "2a", 0, 0, 0], ["V", "4i", 0.1434, 0, 0.4264], ["Mo", "4i", 0.4274, 0, 0.2824], ["Cr", "4i", 0.2841, 0, 0.8581]], "relaxed_in": "r²SCAN", "starting_structure": "a calculated one from the Alexandria database"}, "values": {"plasma_frequency_eV": 4.81, "rms_fermi_velocity_1e5_m_per_s": 4.17, "resistivity_times_mean_free_path_1e-16_ohm_m2": 9.76, "lowest_plasma_frequency_eV": 3.84, "highest_plasma_frequency_eV": 5.81, "resistivity_times_mean_free_path_along_best_axis_1e-16_ohm_m2": 6.82, "resistivity_times_mean_free_path_along_worst_axis_1e-16_ohm_m2": 15.4}, "ground_state": {"method": "r²SCAN", "program": "dft", "energy_above_hull_meV_per_atom": 76, "magnetic_order": "antiferromagnetic"}, "notes_on_the_results": {"notes": ["The plasma frequency is 5.81 eV along b, 4.57 at 10° from a and 3.84 at 10° from the normal to the ab plane, with a root mean square of 4.81. On their own k-mesh, these sums have 0.69 states per eV and atom at the Fermi level.", "The resistivity times λ is 6.82 × 10⁻¹⁶ Ω m² along b, 10.4 at 5° from a and 15.4 at 5° from the normal to the ab plane, with a harmonic mean of 9.76."]}, "run_times": {"this_property": ["r²SCAN single point with band energies, 27 runs (14 atoms, 480 k-points, spin-polarised): from 40 s (bands at 111 k-points) to 83 s (bands at 457 k-points) on 16 vCPUs, summing to 27 min.", "BoltzTraP2, band interpolation and Boltzmann transport, 4 runs (14 atoms): from 7 s (24 bands, 111 irreducible k-points) to 31 s (28 bands, 2,254 irreducible k-points) on 4 vCPUs (AMD EPYC), summing to 59 s.", "BoltzTraP2, band interpolation and Boltzmann transport (14 atoms, 28 bands, 6,400 irreducible k-points): 2.2 min on 32 vCPUs (AMD EPYC).", "Together these used 8.4 vCPU-hours."]}}